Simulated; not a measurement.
{"formula": "CaZnF5", "space_group": "C2/c", "property": "Bader charges", "method": {"name": "r²SCAN, with Bader's analysis of the density", "program": "our DFT code", "known_error": "In our tests on over 100 crystals, our DFT code's and VASP's mean charges of an element differed by 0.01 e in the median, and by about 0.3 e at most, in perchlorates, where our DFT code's match a calculation with all the electrons."}, "notes": ["Sites are numbered by element in the order of the structure's list, and are given only where an element's atoms differ by 0.05 e or more.", "A Bader charge is not an oxidation state: in a salt it's usually smaller, and in an alloy it also counts how the atoms share the space.", "Our own script averages the atoms' charges, and gives any maximum of the density on a bond between two like atoms of a non-metal or metalloid to those atoms.", "Electrons between the atoms, as in an electride, count as an atom's unless the density has a maximum there.", "The remaining notes are on the crystal's structure and ground state.", "Without a U, r²SCAN can turn an insulating oxide or halide with moments into a metal.", "r²SCAN can give a metal moments that are too large, or that the real one lacks, and can choose the wrong order."], "caution": "The crystal's structure or ground state is in some doubt; see the notes after the results.", "structure": {"cell": {"a": 8.982, "b": 6.369, "c": 7.718, "beta": 115.49}, "sites": [["Ca", "4e", 0, 0.4502, 0.25], ["Zn", "4a", 0, 0, 0], ["F", "4e", 0, 0.08, 0.25], ["F", "8f", 0.0077, 0.3019, 0.9714], ["F", "8f", 0.2267, 0.0138, 0.6157]], "relaxed_in": "r²SCAN", "starting_structure": "a calculated one from the Alexandria database"}, "values": {"mean_charges_e": {"Ca": 1.72, "Zn": 1.76, "F": -0.69}, "charges_of_unlike_sites_e": {"F1": -0.72, "F2": -0.72, "F3": -0.66}, "mean_basin_volumes_Å3": {"Ca": 11.7, "Zn": 7.3, "F": 15.9}}, "ground_state": {"method": "r²SCAN", "program": "our DFT code", "energy_above_hull_meV_per_atom": 67, "magnetic_order": "ferromagnetic", "kind_of_order_is_decided_in_this_method": false}, "notes_on_the_results": {"notes": ["The remaining notes are on the crystal's structure and ground state.", "The magnetic order is undecided, since the lowest states are too close to rank with confidence."]}, "run_times": {"this_property": ["Our DFT code, r²SCAN single point with Bader charges (14 atoms, 480 k-points, spin-polarised): 51 s on 16 vCPUs (AMD EPYC)."]}}